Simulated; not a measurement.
{"formula": "V2AsN", "space_group": "P6_3/mmc", "property": "orbital make-up of the electronic states", "method": {"name": "r²SCAN, with Löwdin's projections of the states", "program": "our DFT code", "known_error": "In our tests on 61 crystals, our DFT code and VASP agreed within 0.05 eV on a centre and 1 point on a share nine times in ten, but another choice of orbitals often changes a share by 10 to 60% of itself, and typically moves a centre by 0.1 eV, or by 0.3 for an early metal's d and 0.7 for a metal's p."}, "notes": ["Our DFT code projects the states on free atoms' orbitals, made orthogonal by Löwdin's method, and our own script averages over energy, so counts and shares are approximate.", "A shell's centre is the mean energy of the middle 80% of its filled states, over all its element's atoms, and its marks are the means around their 10% and 90% points. Its count includes its share of the bonds, so a formally empty shell has one too.", "What a shell has below the lowest energy that is counted, as in the 2s bands of N, O and F, is left out, so its count can be short.", "Energies are from the Fermi level, and states are counted down to −12 eV, or −17 for As 4s. A shell may have gaps between its marks, so its centre is a mean and needn't be a level. Weight in a distant band can pull a mark far out, and the centre too.", "Densities of states are of both spins, and are converged to about 5%, except beside narrow peaks and in dips. Those at the Fermi level are averaged over about 0.1 eV, so beside a steep edge they take in its tail.", "The rest of the states lies in shells that aren't named, such as most elements' outer s, or in no orbital, as between the atoms. Most metals' empty p shells aren't projected on, so their neighbours' counts and shares take in part of that weight.", "The remaining notes are on the crystal's structure and ground state.", "r²SCAN can give a metal moments that are too large, or that the real one lacks, and can choose the wrong order."], "structure": {"cell": {"a": 3.108, "c": 11.43}, "sites": [["V", "4f", "1/3", "2/3", 0.5877], ["As", "2c", "1/3", "2/3", 0.25], ["N", "2a", 0, 0, 0]], "relaxed_in": "r²SCAN", "starting_structure": "a calculated one from the Open Quantum Materials Database"}, "values": {"filled_shells": {"V 3d": {"electrons_per_atom": 3.8, "centre_eV": -2.63, "lower_mark_eV": -6.4, "upper_mark_eV": -0.3}, "As 4s": {"electrons_per_atom": 1.6, "centre_eV": -11.97, "lower_mark_eV": -13.6, "upper_mark_eV": -8.3}, "As 4p": {"electrons_per_atom": 3.6, "centre_eV": -4.05, "lower_mark_eV": -6.6, "upper_mark_eV": -1.3}, "N 2p": {"electrons_per_atom": 4.2, "centre_eV": -6.03, "lower_mark_eV": -7.3, "upper_mark_eV": -4.1}}, "states_at_the_fermi_level_per_eV_per_atom": 0.87, "mean_states_per_eV_per_atom_in_ranges_from_the_fermi_level": {"−1.5 to 0 eV": 0.6, "−0.3 to 0 eV": 0.61, "0 to 0.3 eV": 0.67, "0 to 1.5 eV": 0.67}, "shares_at_the_fermi_level_percent": {"V 3d": 88, "As 4p": 6, "N 2p": 5, "the rest": 1}, "states_at_the_fermi_level_per_eV_per_atom_of_its_element": {"V 3d": 1.52, "As 4s": 0.014, "As 4p": 0.19, "N 2p": 0.17}}, "ground_state": {"method": "r²SCAN", "program": "our DFT code", "energy_above_hull_meV_per_atom": 145, "magnetic_order": "antiferromagnetic"}, "notes_on_the_results": {"notes": ["Within 1.5 eV of the Fermi level the density of states, per eV and atom and averaged over about 0.1 eV, is highest (0.88) at the upper end of that range. Within 1.5 eV of the Fermi level it is lowest (0.36) at −0.75 eV."]}, "run_times": {"this_property": ["Our DFT code, r²SCAN single point with density of states (8 atoms, 507 k-points, 3,456-point k-mesh for the density of states, spin-polarised): 48 s on 16 vCPUs (Intel Xeon)."]}}